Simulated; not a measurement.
{"material": "amorphous SiO₂/largely crystalline HfO₂ with an oxide layer of 75% Mo and 25% Ge", "family": "dipole layers between amorphous silica and largely crystalline hafnia", "design": {"dopant": "Ge", "codopant": "Mo", "share": 75}, "added_cations_1e14_per_cm2": {"Ge": 1.81, "Mo": 5.44}, "method": "Learned potentials made this structure. NEP89 quenched the two films, and PET-MAD relaxed them, and then, with every mass set to 25 u, melted the middle of the stack at 5000 K, held it at 3200 K for 4.5 ps, cooled it to 1400 K in 9 ps and then to 100 K, and relaxed it. r²SCAN at 500 eV (PAW, Γ point, dipole correction) then relaxed it for up to 12 steps, towards 0.12 eV/Å. Atoms tagged 0 stayed where the potentials put them, and those tagged 2 moved as one body. The undoped stacks' and crystalline oxides' values were calculated beforehand in the DFT code, with the same PAW files. A threshold shift is the vacuum step of a blank, which is the same stack with a layer of HfO₂, less this stack's.", "check_against_measurements": "This method missed its check: for six elements, differences between mean shifts were 0.32 V off, where 0.25 was allowed and predicting no change gives 0.44. That supports a large change's direction, and not its size. The other quantities are unchecked. No measured shift was compared for Ge. No measured shift was compared for Mo.", "limits": "There is no silicon channel, gate metal or fixed charge, and the layer was put at the interface by hand. The potentials have no explicit long-range electrostatics. PET-MAD's energies favour large dipoles more than r²SCAN's do, so it probably exaggerates differences between layers. The slab's free faces can set its gap. The melt's height is fixed by an assumed volume for each oxide, which the added thickness mostly repeats.", "note": "This is one small glass. Its step scatters from glass to glass by 0.6 to 1.2 V, depending on the layer, so only the mean of many is a prediction. A state's shares are as the DFT code divides it among the atoms, and another division would give other shares.", "zero_of_the_shifts": "The blank only adds HfO₂ to HfO₂, which should shift nothing, yet its vacuum step lies 0.26 ± 0.05 V from that of the stack with no layer, for an unknown cause. So the zero of these shifts is unsure by about that much, and those from the blank were mostly more negative than the measured ones. This layer's mean shift is negative from the blank and positive from the stack with no layer, so the calculation doesn't show which way it moves a threshold.", "threshold_shift_of_all_cells_V": {"mean": -0.179, "standard_error": 0.084, "cells": 123, "mean_from_the_stack_with_no_layer": 0.086}, "r2SCAN": {"vacuum_step_hafnia_less_silica_eV": -0.668, "slab_gap_eV": 2.082, "highest_filled_state_shares": {"O": 0.95, "Si": 0.0, "Hf": 0.05, "Mo": 0.0, "Ge": 0.0}, "lowest_empty_state_shares": {"O": 0.37, "Si": 0.0, "Hf": 0.02, "Mo": 0.59, "Ge": 0.02}, "threshold_shift_V": -0.957, "largest_force_left_eV_per_angstrom": 0.507, "dopants": {"Ge": {"effective_coordination_number": 4.43, "oxygen_bond_angstrom": 1.806, "share_of_its_oxygens_on_Si": 0.22, "share_of_its_oxygens_on_Hf": 0.33}, "Mo": {"effective_coordination_number": 4.16, "oxygen_bond_angstrom": 1.804, "share_of_its_oxygens_on_Si": 0.24, "share_of_its_oxygens_on_Hf": 0.28}}, "Si_O_Si_bridges": 44, "oxygens_on_one_Si": 8, "O_O_bonds": 0}, "structure_from_the_learned_potentials": {"cell_angstrom": [10.5, 10.5, 31.0], "elements": "O Si O O O O O O O O O O O Si Si Si O O Si Si O O O O Si Si O Si Si O Si O Si O O O O Si O Si Si O O O Si O O O O O Si O O O O O O O Si O Si O Si O O Si Si Si Si O O O O Hf O O O Hf O O O Hf O O Hf O O Hf Hf O O Hf O O O O Hf O O O O Hf Hf O Hf O Hf Hf O Hf O O O Hf O O Hf O O Hf O O O Hf Hf O Hf O O O O Hf Hf O O Hf O O O O O Hf O O O Mo O O Mo O O O O O O O O Mo O O O O Mo Mo O Ge O O O Mo O O O Ge", "tags": "100110001110111100110010000011100110110001111101011010011110000111001100121121222111221122211111122121222221211212221121221121112212211221112221111111111111111111111111111111", "positions_angstrom": [[2.279, 1.416, 16.508], [8.002, 7.991, 6.383], [7.133, 3.147, 7.754], [7.824, 6.605, 9.863], [2.39, 6.712, 11.056], [8.863, 3.274, 5.846], [6.727, 7.056, 5.996], [1.797, 2.548, 8.833], [0.582, 8.702, 11.454], [3.062, 3.327, 13.311], [0.768, 7.124, 15.843], [3.029, 1.208, 6.919], [8.768, 8.582, 16.165], [7.503, 0.693, 11.382], [9.964, 4.293, 11.887], [1.778, 7.825, 14.775], [7.755, 9.486, 5.721], [6.931, 1.698, 5.497], [4.051, 3.315, 12.036], [4.491, 0.292, 11.819], [6.109, 5.636, 8.129], [7.339, 0.576, 7.857], [10.406, 3.262, 10.671], [2.779, 5.827, 8.734], [5.842, 5.8, 6.542], [6.678, 1.872, 8.624], [9.803, 2.257, 8.302], [6.895, 0.259, 6.298], [4.866, 9.357, 9.867], [1.352, 7.21, 13.365], [0.997, 7.121, 11.798], [10.271, 7.116, 8.514], [10.006, 3.238, 6.983], [1.174, 1.517, 14.001], [3.998, 1.771, 11.489], [5.298, 10.439, 6.301], [4.986, 5.992, 10.398], [7.039, 3.278, 13.0], [10.113, 4.796, 7.429], [2.876, 5.554, 7.135], [8.895, 7.682, 9.172], [7.352, 1.784, 10.095], [8.374, 4.016, 12.327], [5.816, 0.011, 10.73], [10.176, 9.932, 10.81], [0.418, 3.892, 13.128], [8.03, 8.326, 7.967], [3.32, 4.209, 10.899], [1.516, 6.285, 6.55], [1.754, 9.443, 14.845], [1.573, 3.106, 13.908], [4.183, 9.732, 8.466], [7.022, 1.688, 12.587], [0.881, 2.665, 6.334], [4.234, 6.1, 6.411], [9.123, 9.005, 10.02], [5.896, 1.088, 16.759], [3.739, 9.531, 11.068], [3.372, 5.696, 10.253], [3.01, 3.944, 6.941], [10.464, 6.344, 7.09], [6.355, 4.455, 5.726], [4.367, 0.51, 7.504], [10.385, 5.889, 11.546], [0.558, 0.582, 10.031], [6.216, 6.548, 9.483], [2.219, 2.569, 7.253], [7.271, 3.165, 6.141], [0.367, 2.157, 9.543], [5.788, 8.124, 9.523], [9.401, 7.14, 6.084], [5.075, 1.674, 8.407], [9.284, 9.911, 19.576], [9.164, 10.133, 25.075], [3.977, 9.988, 21.566], [0.364, 10.008, 21.565], [5.664, 8.669, 23.682], [9.159, 5.903, 21.362], [2.164, 0.892, 23.495], [2.165, 3.417, 23.684], [7.415, 0.926, 25.451], [7.376, 8.415, 20.103], [3.878, 4.791, 21.67], [7.412, 7.248, 21.86], [7.413, 7.55, 23.972], [3.912, 6.177, 25.443], [2.094, 7.248, 19.898], [3.78, 3.385, 20.186], [2.164, 10.134, 25.077], [3.915, 8.985, 25.503], [9.162, 0.886, 23.492], [5.688, 0.638, 21.339], [6.253, 1.63, 19.563], [9.213, 2.615, 15.925], [2.174, 9.718, 19.818], [8.954, 5.742, 17.016], [7.52, 3.346, 20.005], [3.914, 0.927, 25.447], [2.164, 8.667, 23.684], [5.433, 9.859, 19.516], [5.665, 6.143, 23.49], [2.124, 5.919, 21.401], [3.914, 2.302, 23.976], [9.164, 3.412, 23.687], [5.664, 4.886, 25.072], [7.411, 3.736, 25.502], [3.913, 7.553, 23.974], [0.393, 3.326, 20.242], [7.413, 8.984, 25.498], [3.831, 8.478, 20.087], [4.096, 2.041, 21.719], [0.415, 3.734, 25.502], [7.403, 9.963, 21.408], [5.665, 10.135, 25.075], [9.166, 8.664, 23.684], [0.411, 6.175, 25.452], [9.16, 0.701, 21.344], [3.873, 7.302, 21.8], [9.168, 6.136, 23.491], [2.172, 0.572, 21.362], [2.158, 6.141, 23.493], [3.915, 3.736, 25.501], [0.387, 4.764, 21.696], [0.46, 8.543, 20.131], [0.414, 7.547, 23.977], [3.704, 3.053, 18.038], [5.671, 5.813, 21.384], [2.13, 4.517, 19.897], [0.415, 8.983, 25.503], [7.414, 6.178, 25.443], [1.685, 3.746, 15.392], [2.164, 4.885, 25.075], [7.413, 2.299, 23.977], [0.398, 7.298, 21.827], [5.697, 7.259, 19.949], [0.414, 2.298, 23.976], [5.664, 3.419, 23.681], [9.22, 2.068, 19.911], [6.943, 3.258, 14.636], [0.367, 2.024, 21.87], [5.667, 0.893, 23.495], [9.164, 4.884, 25.075], [0.412, 0.924, 25.447], [7.393, 2.048, 21.798], [5.618, 4.264, 19.904], [3.825, 6.564, 16.786], [3.864, 7.854, 17.987], [2.7, 5.23, 17.179], [7.581, 2.388, 16.264], [10.279, 0.264, 16.368], [0.773, 3.234, 18.034], [7.326, 3.372, 17.687], [2.127, 2.012, 20.02], [3.278, 7.323, 15.16], [9.125, 0.453, 11.537], [7.36, 9.201, 18.118], [8.879, 6.34, 14.32], [6.547, 10.086, 14.062], [0.147, 8.736, 17.997], [7.671, 0.564, 14.97], [8.209, 0.9, 17.662], [5.364, 5.923, 16.59], [9.412, 6.857, 15.841], [9.248, 9.759, 17.567], [9.222, 4.539, 19.797], [6.406, 0.344, 18.247], [7.26, 9.715, 12.438], [9.113, 7.364, 19.918], [7.439, 4.75, 21.543], [2.216, 3.198, 17.108], [5.576, 3.79, 12.406], [6.303, 8.635, 14.87], [4.804, 0.096, 13.38], [1.226, 0.496, 15.421]]}, "structure_after_r2SCAN": {"cell_angstrom": [10.5, 10.5, 31.0], "elements": "O Si O O O O O O O O O O O Si Si Si O O Si Si O O O O Si Si O Si Si O Si O Si O O O O Si O Si Si O O O Si O O O O O Si O O O O O O O Si O Si O Si O O Si Si Si Si O O O O Hf O O O Hf O O O Hf O O Hf O O Hf Hf O O Hf O O O O Hf O O O O Hf Hf O Hf O Hf Hf O Hf O O O Hf O O Hf O O Hf O O O Hf Hf O Hf O O O O Hf Hf O O Hf O O O O O Hf O O O Mo O O Mo O O O O O O O O Mo O O O O Mo Mo O Ge O O O Mo O O O Ge", "tags": "100110001110111100110010000011100110110001111101011010011110000111001100121121222111221122211111122121222221211212221121221121112212211221112221111111111111111111111111111111", "positions_angstrom": [[2.601, 1.462, 16.227], [8.002, 7.991, 6.383], [7.133, 3.147, 7.754], [7.817, 6.618, 9.857], [2.452, 6.768, 11.026], [8.863, 3.274, 5.846], [6.727, 7.056, 5.996], [1.797, 2.548, 8.833], [0.619, 8.76, 11.386], [3.157, 3.38, 13.226], [1.042, 7.009, 15.762], [3.029, 1.208, 6.919], [9.132, 8.716, 15.779], [7.456, 0.731, 11.489], [10.024, 4.402, 11.791], [1.919, 7.83, 14.66], [7.755, 9.486, 5.721], [6.931, 1.698, 5.497], [4.151, 3.371, 11.965], [4.535, 0.324, 11.898], [6.109, 5.636, 8.129], [7.339, 0.576, 7.857], [10.436, 3.337, 10.604], [2.779, 5.827, 8.734], [5.842, 5.8, 6.542], [6.678, 1.872, 8.624], [9.803, 2.257, 8.302], [6.895, 0.259, 6.298], [4.863, 9.399, 9.902], [1.357, 7.27, 13.282], [1.042, 7.194, 11.718], [10.271, 7.116, 8.514], [10.006, 3.238, 6.983], [1.274, 1.573, 13.833], [4.169, 1.822, 11.448], [5.298, 10.439, 6.301], [5.002, 6.022, 10.389], [7.119, 3.477, 12.876], [10.113, 4.796, 7.429], [2.876, 5.554, 7.135], [8.895, 7.682, 9.172], [7.326, 1.762, 10.096], [8.431, 4.193, 12.172], [5.872, -0.038, 10.817], [10.142, 9.957, 10.806], [0.504, 3.978, 13.006], [8.03, 8.326, 7.967], [3.36, 4.218, 10.828], [1.516, 6.285, 6.55], [1.822, 9.445, 14.77], [1.652, 3.172, 13.774], [4.183, 9.732, 8.466], [7.036, 1.908, 12.53], [0.881, 2.665, 6.334], [4.234, 6.1, 6.411], [9.118, 9.001, 10.016], [5.828, 0.56, 16.256], [3.735, 9.618, 11.091], [3.4, 5.718, 10.235], [3.01, 3.944, 6.941], [10.464, 6.344, 7.09], [6.355, 4.455, 5.726], [4.367, 0.51, 7.504], [10.433, 5.982, 11.428], [0.507, 0.629, 10.053], [6.216, 6.582, 9.471], [2.219, 2.569, 7.253], [7.271, 3.165, 6.141], [0.363, 2.184, 9.536], [5.773, 8.155, 9.527], [9.401, 7.14, 6.084], [5.075, 1.674, 8.407], [9.662, 10.051, 19.201], [9.397, 10.097, 24.75], [4.235, 9.95, 21.215], [0.6, 9.979, 21.259], [5.896, 8.633, 23.356], [9.389, 5.904, 21.033], [2.397, 0.856, 23.17], [2.397, 3.381, 23.358], [7.647, 0.89, 25.126], [7.526, 8.361, 19.777], [4.106, 4.749, 21.386], [7.62, 7.219, 21.522], [7.646, 7.515, 23.646], [4.145, 6.141, 25.118], [2.33, 7.234, 19.563], [4.021, 3.354, 19.898], [2.397, 10.098, 24.751], [4.148, 8.949, 25.178], [9.395, 0.85, 23.167], [5.932, 0.613, 20.993], [6.39, 1.597, 19.163], [9.63, 3.072, 15.742], [2.411, 9.71, 19.49], [8.992, 6.058, 16.985], [7.744, 3.339, 19.676], [4.147, 0.891, 25.121], [2.397, 8.631, 23.359], [5.716, 9.77, 19.16], [5.897, 6.107, 23.165], [2.364, 5.897, 21.08], [4.146, 2.266, 23.651], [9.396, 3.376, 23.362], [5.897, 4.85, 24.747], [7.644, 3.7, 25.176], [4.145, 7.517, 23.648], [0.623, 3.323, 19.931], [7.646, 8.949, 25.173], [4.053, 8.446, 19.756], [4.336, 1.995, 21.405], [0.648, 3.698, 25.176], [7.66, 9.944, 21.02], [5.898, 10.099, 24.75], [9.398, 8.628, 23.358], [0.644, 6.139, 25.126], [9.408, 0.702, 21.033], [4.105, 7.269, 21.468], [9.4, 6.1, 23.165], [2.414, 0.545, 21.045], [2.391, 6.105, 23.168], [4.147, 3.7, 25.176], [0.618, 4.751, 21.374], [0.705, 8.531, 19.814], [0.646, 7.511, 23.652], [4.007, 3.034, 17.771], [5.894, 5.766, 21.081], [2.383, 4.506, 19.581], [0.647, 8.947, 25.178], [7.646, 6.142, 25.118], [1.78, 3.795, 15.252], [2.396, 4.849, 24.749], [7.646, 2.263, 23.652], [0.64, 7.275, 21.49], [5.899, 7.188, 19.614], [0.647, 2.263, 23.65], [5.896, 3.383, 23.356], [9.44, 2.083, 19.606], [7.196, 3.495, 14.509], [0.6, 1.996, 21.54], [5.899, 0.857, 23.169], [9.397, 4.848, 24.75], [0.644, 0.888, 25.122], [7.591, 2.01, 21.443], [5.845, 4.247, 19.61], [4.137, 6.602, 16.423], [4.134, 7.856, 17.653], [3.109, 5.196, 16.835], [8.065, 2.56, 15.953], [10.538, 0.495, 16.293], [1.026, 3.221, 17.779], [7.537, 3.378, 17.412], [2.366, 1.994, 19.723], [3.481, 7.395, 14.853], [9.068, 0.403, 11.577], [7.718, 9.212, 17.818], [9.102, 6.22, 14.252], [6.474, 10.352, 14.454], [0.381, 8.681, 17.651], [7.969, 0.881, 14.811], [8.265, 0.981, 17.284], [5.699, 6.062, 16.149], [9.643, 6.926, 15.692], [9.539, 9.798, 17.316], [9.447, 4.553, 19.474], [6.592, 0.301, 17.851], [7.138, 10.01, 12.751], [9.338, 7.435, 19.625], [7.68, 4.725, 21.226], [2.494, 3.23, 16.886], [5.627, 3.973, 12.344], [6.519, 8.785, 15.038], [4.741, 0.204, 13.479], [1.446, 0.567, 15.254]]}, "run_times": ["melt and quench of 2 cells with the learned potential PET-MAD, 64 runs (174 atoms): 3,781 to 7,024 s each on 4 vCPUs (AMD EPYC, Intel Xeon).", "r²SCAN relaxation, 128 runs (174 atoms): 132 to 1,080 s each on 16 vCPUs (AMD EPYC, Intel Xeon).", "HSE06 single point, 3 runs (174 atoms): 662 to 1,084 s each on 16 vCPUs (AMD EPYC, Intel Xeon)."]}